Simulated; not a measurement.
{"material": "HfO2 with Mg on 3.12% of the cation sites and compensating vacancies on 1.56% of the O sites, as a (111) film at +3% biaxial strain", "wanted": "its permittivity, stiffness and piezoelectric constants", "series": ["Fluorite oxides with 1 Mg on cation sites and 1 anion vacancy, in a cell of 32 formula units, as a (111) film at +3% strain: the host changes", "HfO2 with 1 X on cation sites and 1 anion vacancy, in a cell of 32 formula units, as a (111) film at +3% strain: the element X changes", "HfO2 with 1 Mg on cation sites and 1 anion vacancy, in a cell of 32 formula units, as a (111) film: the strain changes"], "method": "Plane-wave PAW DFT in our DFT code, at 0 K, in a neutral periodic cell of 32 formula units, Hf31MgO63, with a smooth cutoff centred at 570 eV (510 in HSE06). Structures were searched with the learned potential PET-MAD, and relaxed on the forces of r²SCAN+rVV10. The cations are in one fixed quasi-random arrangement. Vacancies and guest anions are on the lowest sites that a search of each stress-free phase found. The search for the tetragonal phase leans against forms in which Hf and Zr lose their eighth bond, so such a form can lie lower. The film is a bulk cell with no surfaces, whose plane is held at this strain from the same composition's stress-free polar phase (positive is tensile). It can stretch and shear out of that plane. The other phases are clamped to that plane, each in the lowest of the orientations that fit it best. One that wasn't found may last in an orientation that fits less well. Values in r²SCAN, PBEsol and LDA are each relaxed again in that functional, on its own lattice. Gaps are between the last filled and the first empty level on four k-points that include Γ, after a search for lower electronic states, and HSE06's are on the r²SCAN+rVV10 structures. Optical permittivities and Born charges are by perturbation theory, on k-points that our DFT code refines. The ions' harmonic response, the stiffness and the Berry phases are by finite differences on the k-point (¼, ¼, ¼).", "definitions": "Permittivities are relative and at fixed strain, stiffnesses are at fixed field, and piezoelectric constants are the proper ones. All are those of one domain, with no part from moving walls, hopping defects or a change of phase. Axes 1, 2 and 3 are x, y and z, which lie along or near each cell's a, b and c. In the polar phase a is the long axis, and c points along the polarisation as counted from the fluorite structure. The tetragonal phase has a cell like the fluorite's, and its fourfold axis is that of its largest shift, which is usually a. d33f is along the normal of the film, with the plane across it clamped. A mean is a third of the trace. Stiffnesses are the slopes of the stress in the strained state, and C13 is that of σ3. The effective polar frequency is that at which one vibration with all the Born charges' strength would give the ions' part of the permittivity. The shifts are means along axis 3, for a field or a strain along it, and linearity is tested only there. Coordinations are Hoppe's effective ones.", "known_errors": ["Mean errors of r²SCAN+rVV10 against measurements at room temperature, with marks that were set beforehand: monoclinic and polar fluorites' static permittivity, 17% on 4 values (mark 25%); bulk yttria-stabilised zirconia's static permittivity, 21% on 4 values (mark 20%) and 44% on 1 change with doping, which misses; doped tetragonal and cubic films' static permittivity, 41% on 6 values (mark 25%), which misses; yttria-stabilised zirconia's optical permittivity, 9% on 1 value (mark 10%).", "For HfO2 and its alloys alone, the sizes were off by these amounts: static permittivity −31 to +145% (8 values).", "For ZrO2 and its alloys alone, the sizes were off by these amounts: static permittivity −11 to +27% (6 values); optical permittivity +9% (1 value).", "Laboratories differ by up to about half on these permittivities. Stiffnesses, piezoelectric constants, strained films and uncompensated vacancies weren't checked against measurements.", "Against denser k-meshes, in one or two doped cells, the semilocal permittivities, stiffnesses and e33 moved by 0.2% at most, and the shears' e by under 2%, but the one k-point splits tetragonal HfO2's two equal principal values by up to 6%.", "In 16 polar cells VASP, along our DFT code's patterns of shifts, differed on average by 2.9% in the ions' part of ε33, 3.7% in e33 and 0.6% in C33.", "In 3 doped hafnias, the standard deviation between two or three quasi-random arrangements was 0 to 2% in the monoclinic phase's mean static permittivity, 1 to 5% in the polar one's, 18 to 39% in the tetragonal one's and 7 to 43% in e33.", "In 5 doped zirconias, the standard deviation between two or three quasi-random arrangements was 0 to 1% in the monoclinic phase's mean static permittivity, 1 to 10% in the polar one's, 2 to 7% in the tetragonal one's and 3 to 32% in e33."], "doubts": ["Some of these results are doubtful; see the notes after them."], "phases": {"polar orthorhombic (Pca2₁)": {"mean_static_permittivity": {"r²SCAN+rVV10": 25.6, "r²SCAN": 27.0, "PBEsol": 27.4, "LDA": 26.0}, "static_permittivity_normal_to_the_film": {"r²SCAN+rVV10": 23.6, "r²SCAN": 23.6, "PBEsol": 25.3, "LDA": 25.4}, "static_permittivity_11_22_33": {"r²SCAN+rVV10": [20.2, 28.0, 28.6], "r²SCAN": [20.2, 29.6, 31.4], "PBEsol": [21.6, 30.5, 30.2], "LDA": [21.0, 29.2, 27.7]}, "mean_optical_permittivity": {"r²SCAN+rVV10": 4.64, "r²SCAN": 4.6, "PBEsol": 5.04, "LDA": 5.07}, "e33_C_per_m2": {"r²SCAN+rVV10": -1.45, "r²SCAN": -2.18, "PBEsol": -1.42, "LDA": -1.08}, "e31_C_per_m2": {"r²SCAN+rVV10": -3.04, "r²SCAN": -4.73, "PBEsol": -3.0, "LDA": -1.77}, "e32_C_per_m2": {"r²SCAN+rVV10": -1.9, "r²SCAN": -2.48, "PBEsol": -1.9, "LDA": -1.55}, "e15_C_per_m2": {"r²SCAN+rVV10": -0.46, "r²SCAN": -0.67, "PBEsol": -0.46, "LDA": -0.24}, "e24_C_per_m2": {"r²SCAN+rVV10": 0.72, "r²SCAN": 0.48, "PBEsol": 0.78, "LDA": 1.01}, "d33f_pm_per_V": {"r²SCAN+rVV10": 3.47, "r²SCAN": 0.71, "PBEsol": 4.16, "LDA": 6.23}, "C11_C22_C33_GPa": {"r²SCAN+rVV10": [218, 369, 375], "r²SCAN": [121, 347, 347], "PBEsol": [207, 350, 356], "LDA": [285, 383, 388]}, "C23_C13_C12_GPa": {"r²SCAN+rVV10": [103, 45, 72], "r²SCAN": [85, -3, 29], "PBEsol": [100, 46, 69], "LDA": [118, 81, 106]}, "C44_C55_C66_GPa": {"r²SCAN+rVV10": [72, 43, 91], "r²SCAN": [71, 26, 85], "PBEsol": [66, 37, 84], "LDA": [72, 49, 92]}, "gap_eV": {"r²SCAN+rVV10": 4.25, "r²SCAN": 4.34, "PBEsol": 3.8, "LDA": 3.8, "HSE06": 5.41}, "lattice_constants_A": {"r²SCAN+rVV10": [5.298, 5.082, 5.097], "r²SCAN": [5.326, 5.093, 5.111], "PBEsol": [5.295, 5.082, 5.094], "LDA": [5.236, 5.042, 5.048]}, "what_explains_them_in_r²SCAN+rVV10": {"angles_deg": [92.2, 92.1, 91.8], "volume_per_cation_site_A3": 34.23, "density_g_per_cm3": 9.952, "by_element": {"Mg": {"coordination": 5.3, "bond_A": 2.122, "bader_charge_e": 1.77, "mean_born_charge_e": 2.27, "shift_against_O_pm_per_MV_per_cm": 1.26, "shift_against_O_pm_per_percent_of_strain": -2.65}, "Hf": {"coordination": 6.5, "bond_A": 2.137, "bader_charge_e": 2.73, "mean_born_charge_e": 5.16, "shift_against_O_pm_per_MV_per_cm": 1.03, "shift_against_O_pm_per_percent_of_strain": -1.01}, "O": {"coordination": 3.3, "bond_A": 2.138, "bader_charge_e": -1.37, "mean_born_charge_e": -2.58}}, "mean_stress_in_the_plane_GPa": 9.2, "anions'_mean_polar_shift_A": 0.233, "vacancies'_and_guest_anions'_sites": [{"what": "anion vacancy", "bonded_sites": ["Hf", "Hf", "Mg"], "nearest_dopant_A": 2.0}], "effective_polar_frequency_per_cm": 266, "ions'_part_of_the_permittivity_33": {"linear": 24.0, "between fields of ±1 MV/cm": 24.0}, "with_the_ions_clamped": {"e33_C_per_m2": 0.55, "C33_GPa": 427}, "ions'_part_of_e33_C_per_m2": {"linear": -2.0, "between strains of ±0.5%": -2.0}}}, "tetragonal (P4₂/nmc)": {"orientation": "It has its fourfold axis at about 55° to the film's normal.", "mean_static_permittivity": {"r²SCAN+rVV10": 36.4, "PBEsol": 41.0, "LDA": 31.3}, "static_permittivity_normal_to_the_film": {"r²SCAN+rVV10": 23.5, "PBEsol": 24.4, "LDA": 22.4}, "static_permittivity's_principal_values": {"r²SCAN+rVV10": [17.2, 24.9, 67.2], "PBEsol": [18.1, 25.7, 79.1], "LDA": [18.2, 25.0, 50.8]}, "mean_optical_permittivity": {"r²SCAN+rVV10": 4.59, "PBEsol": 4.96, "LDA": 5.01}, "gap_eV": {"r²SCAN+rVV10": 4.6, "PBEsol": 4.13, "LDA": 4.1, "HSE06": 5.76}, "lattice_constants_A": {"r²SCAN+rVV10": [5.238, 5.096, 5.087], "PBEsol": [5.233, 5.098, 5.086], "LDA": [5.174, 5.055, 5.046]}, "share_of_Hf_and_Zr_with_eight_bonds_of_those_that_vacancies_allow": {"r²SCAN+rVV10": 0.15, "PBEsol": 0.07, "LDA": 0.26}, "no_value": {"r²SCAN": "It distorted past our own limits for counting it as that phase. It ended 0.32 Å rms from the pure tetragonal phase, with 1 atom over 0.7 Å from its sites, and 31% of the way to the monoclinic phase."}, "what_explains_them_in_r²SCAN+rVV10": {"angles_deg": [92.1, 92.9, 92.4], "volume_per_cation_site_A3": 33.85, "density_g_per_cm3": 10.064, "by_element": {"Mg": {"coordination": 4.9, "bond_A": 2.079, "bader_charge_e": 1.77, "mean_born_charge_e": 2.25, "shift_against_O_pm_per_MV_per_cm": 2.55}, "Hf": {"coordination": 6.3, "bond_A": 2.121, "bader_charge_e": 2.73, "mean_born_charge_e": 5.13, "shift_against_O_pm_per_MV_per_cm": 2.26}, "O": {"coordination": 3.2, "bond_A": 2.122, "bader_charge_e": -1.37, "mean_born_charge_e": -2.56}}, "mean_stress_in_the_plane_GPa": 2.3, "anions'_mean_tetragonal_shift_along_a_b_c_A": [0.33, 0.01, 0.01], "vacancies'_and_guest_anions'_sites": [{"what": "anion vacancy", "bonded_sites": ["Hf", "Hf", "Hf", "Mg"], "nearest_dopant_A": 2.1}], "effective_polar_frequency_per_cm": 216, "ions'_part_of_the_permittivity_33": {"linear": 53.0, "between fields of ±1 MV/cm": 50.1}}}, "monoclinic (P2₁/c)": {"orientation": "It has its long axis (when stress-free) at about 55° to the film's normal, its twofold axis at about 55° to the film's normal and the normal within its obtuse angle.", "mean_static_permittivity": {"r²SCAN+rVV10": 18.2, "r²SCAN": 18.6, "PBEsol": 19.2, "LDA": 18.3}, "static_permittivity_normal_to_the_film": {"r²SCAN+rVV10": 18.8, "r²SCAN": 19.2, "PBEsol": 19.7, "LDA": 18.8}, "static_permittivity's_principal_values": {"r²SCAN+rVV10": [15.1, 19.1, 20.5], "r²SCAN": [15.2, 19.6, 21.1], "PBEsol": [15.7, 20.3, 21.7], "LDA": [15.1, 19.4, 20.5]}, "mean_optical_permittivity": {"r²SCAN+rVV10": 4.62, "r²SCAN": 4.59, "PBEsol": 5.0, "LDA": 5.03}, "gap_eV": {"r²SCAN+rVV10": 4.3, "r²SCAN": 4.41, "PBEsol": 3.85, "LDA": 3.78, "HSE06": 5.47}, "lattice_constants_A": {"r²SCAN+rVV10": [5.122, 5.317, 4.964], "r²SCAN": [5.143, 5.326, 4.978], "PBEsol": [5.121, 5.319, 4.959], "LDA": [5.069, 5.28, 4.916]}, "what_explains_them_in_r²SCAN+rVV10": {"angles_deg": [91.0, 95.8, 91.2], "volume_per_cation_site_A3": 33.6, "density_g_per_cm3": 10.139, "by_element": {"Mg": {"coordination": 5.8, "bond_A": 2.123, "bader_charge_e": 1.77, "mean_born_charge_e": 2.29, "shift_against_O_pm_per_MV_per_cm": 0.52}, "Hf": {"coordination": 6.6, "bond_A": 2.126, "bader_charge_e": 2.72, "mean_born_charge_e": 5.12, "shift_against_O_pm_per_MV_per_cm": 0.54}, "O": {"coordination": 3.4, "bond_A": 2.124, "bader_charge_e": -1.37, "mean_born_charge_e": -2.55}}, "mean_stress_in_the_plane_GPa": 0.8, "vacancies'_and_guest_anions'_sites": [{"what": "anion vacancy", "bonded_sites": ["Hf", "Hf", "Mg"], "nearest_dopant_A": 2.0}], "effective_polar_frequency_per_cm": 334, "ions'_part_of_the_permittivity_33": {"linear": 14.6, "between fields of ±1 MV/cm": 14.6}}}}, "changes": {"from": "HfO2 with Mg on 3.12% of the cation sites and compensating vacancies on 1.56% of the O sites, as a (111) film at 0% biaxial strain", "the polar phase's static permittivity normal to the film": {"r²SCAN+rVV10": 2.6, "r²SCAN": 1.9, "PBEsol": 2.9, "LDA": 4.2, "methods_agree_on_the_sign": "yes"}, "the polar phase's e33, in C/m²": {"r²SCAN+rVV10": -0.18, "r²SCAN": -1.01, "PBEsol": -0.2, "LDA": 0.26, "methods_agree_on_the_sign": "no"}, "the polar phase's d33 with its plane clamped, in pm/V": {"r²SCAN+rVV10": 5.03, "r²SCAN": 2.6, "PBEsol": 5.71, "LDA": 7.41, "methods_agree_on_the_sign": "yes"}, "the tetragonal phase's static permittivity normal to the film, with its fourfold axis at about 55° to the film's normal": {"r²SCAN+rVV10": -7.6, "PBEsol": -9.3, "LDA": -8.7, "methods_agree_on_the_sign": "yes", "note": "In at least one method the other case's tetragonal cell is far from its pure phase."}}, "r²SCAN+rVV10_structure_of_the_polar_phase": {"cell_A": [[10.592, -0.172, -0.222], [-0.167, 10.159, -0.222], [-0.167, -0.172, 10.191]], "fractional_positions": {"Mg": "0.9721 0.9749 0.9875", "Hf": "0.9836 0.9883 0.5047; 0.0141 0.7611 0.7526; 0.0139 0.7590 0.2454; 0.9824 0.4907 0.9945; 0.9821 0.4939 0.5043; 0.0137 0.2550 0.7482; 0.0024 0.2638 0.2611; 0.7700 0.9957 0.7532; 0.7747 0.9961 0.2485; 0.7365 0.7613 0.0020; 0.7332 0.7595 0.5018; 0.7647 0.4954 0.7504; 0.7680 0.4999 0.2489; 0.7396 0.2560 0.0031; 0.7340 0.2552 0.5021; 0.4854 0.9870 0.0020; 0.4823 0.9880 0.5024; 0.5156 0.7565 0.7469; 0.5140 0.7571 0.2498; 0.4895 0.4931 0.9989; 0.4822 0.4882 0.4981; 0.5159 0.2562 0.7471; 0.5174 0.2544 0.2476; 0.2642 0.9918 0.7562; 0.2642 0.9943 0.2539; 0.2335 0.7600 0.0025; 0.2325 0.7572 0.5016; 0.2666 0.4993 0.7481; 0.2648 0.4930 0.2457; 0.2530 0.2620 0.9906; 0.2339 0.2560 0.5005", "O": "0.8573 0.8544 0.8708; 0.8861 0.8591 0.6261; 0.8582 0.8622 0.3769; 0.8834 0.8564 0.1275; 0.9328 0.5942 0.8272; 0.8176 0.5945 0.5756; 0.9322 0.5980 0.3304; 0.8190 0.5955 0.0739; 0.8584 0.3593 0.8747; 0.8866 0.3602 0.6257; 0.8588 0.3594 0.3738; 0.8928 0.3682 0.1273; 0.9318 0.0990 0.8284; 0.8195 0.0951 0.5795; 0.9322 0.0985 0.3399; 0.8450 0.1120 0.0919; 0.6102 0.8921 0.8785; 0.6355 0.8930 0.6274; 0.6085 0.8903 0.3795; 0.6372 0.8976 0.1261; 0.6797 0.6563 0.8232; 0.5693 0.6572 0.5727; 0.6798 0.6581 0.3230; 0.5709 0.6603 0.0762; 0.6128 0.3927 0.8751; 0.6356 0.3918 0.6244; 0.6098 0.3912 0.3761; 0.6418 0.3915 0.1241; 0.6797 0.1551 0.8281; 0.5714 0.1561 0.5760; 0.6814 0.1558 0.3240; 0.5748 0.1551 0.0756; 0.3608 0.8593 0.8770; 0.3850 0.8603 0.6284; 0.3581 0.8588 0.3766; 0.3881 0.8602 0.1270; 0.4337 0.5969 0.8278; 0.3200 0.5956 0.5765; 0.4304 0.5928 0.3244; 0.3171 0.5885 0.0729; 0.3648 0.3629 0.8692; 0.3873 0.3585 0.6227; 0.3549 0.3596 0.3713; 0.3958 0.3608 0.1218; 0.4289 0.1000 0.8343; 0.3183 0.0949 0.5780; 0.4315 0.0965 0.3298; 0.3104 0.0959 0.0783; 0.1146 0.8897 0.8801; 0.1343 0.8940 0.6279; 0.1096 0.8901 0.3801; 0.1397 0.8859 0.1319; 0.1799 0.6564 0.8248; 0.0708 0.6588 0.5780; 0.1820 0.6534 0.3255; 0.0751 0.6476 0.0807; 0.1144 0.3921 0.8786; 0.1372 0.3935 0.6244; 0.1066 0.3951 0.3772; 0.1382 0.3496 0.1260; 0.1782 0.1552 0.8295; 0.0715 0.1582 0.5767; 0.1723 0.1550 0.3199"}}, "notes_on_the_results": {"doubts": ["The methods disagree widely on the polar phase's e33, in C/m²: from -2.18 to -1.08.", "In every method the tetragonal cell has distorted with the cell's own period, and only 7 to 26% of the Hf and Zr that could have eight bonds keep them. That can halve its permittivity."]}, "run_times": ["one phase's search with PET-MAD, and its r²SCAN+rVV10 relaxations in our DFT code, 3 runs (95 atoms): 520 to 894 s each on 4 vCPUs (AMD EPYC).", "one phase's search with PET-MAD, and its r²SCAN+rVV10 relaxations in our DFT code, 3 runs (95 atoms): 533 to 1,106 s each on 8 vCPUs (AMD EPYC).", "one phase's r²SCAN+rVV10 relaxations in our DFT code as a clamped film, with starts and steps from PET-MAD, 3 runs (95 atoms): 187 to 1,022 s each on 8 vCPUs (Intel Xeon).", "r²SCAN+rVV10 relaxations and responses to fields and strains, for 3 phases, in our DFT code (95 atoms): 3,543 s on 16 vCPUs (AMD EPYC).", "the phases relaxed again in r²SCAN, in our DFT code, with steps from PET-MAD (95 atoms): 237 s on 8 vCPUs (AMD EPYC).", "r²SCAN relaxations and responses to fields and strains, for 2 phases, in our DFT code (95 atoms): 2,305 s on 16 vCPUs (Intel Xeon).", "the phases relaxed again in PBEsol, in our DFT code, with steps from PET-MAD (95 atoms): 150 s on 8 vCPUs (AMD EPYC).", "PBEsol relaxations and responses to fields and strains, for 3 phases, in our DFT code (95 atoms): 3,058 s on 16 vCPUs (Intel Xeon).", "the phases relaxed again in LDA, in our DFT code, with steps from PET-MAD (95 atoms): 188 s on 8 vCPUs (AMD EPYC).", "LDA relaxations and responses to fields and strains, for 3 phases, in our DFT code (95 atoms): 1,655 s on 16 vCPUs (Intel Xeon).", "HSE06 single points in our DFT code, with a search for lower electronic states (95 atoms): 1,364 s on 16 vCPUs (Intel Xeon)."]}